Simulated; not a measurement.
{"formula": "Rb2Mn2USe6", "space_group": "C2/m", "property": "band gap", "method": {"name": "HSE06, without phonons or spin–orbit coupling", "program": "dft", "known_error": "In our tests HSE06 and r²SCAN disagreed on which magnets are half-metals, as on Co₂MnSi and Co₂FeSi, and we have no test of one spin's gap against measurement."}, "notes": ["HSE06 exaggerates a metal's splitting of the spins, and can make a half-metal of one that really has no such gap, or no moments.", "The calculation keeps the crystal's symmetry, so it could miss a gap that needs orbitals or charges to order, or atoms to pair.", "The remaining notes are on the crystal's structure and ground state.", "A partly filled 5f shell has several states in r²SCAN, and a calculation can end in one that is up to 0.1 eV per atom above the lowest, with another gap and another ranking of the magnetic orders.", "The ground state's moments on uranium are the spins alone, without the orbital moments that spin–orbit coupling brings. The real moments on uranium, and their order, may be quite different, or they may vanish.", "r²SCAN puts the filled 5f levels of uranium too high and the empty ones too low, which can close a gap, and then makes its magnetic order unreliable.", "Without a U, r²SCAN+rVV10 can turn an insulating sulfide or selenide with moments into a metal, as r²SCAN did GaV₄S₈ in our tests, though most such metals had no gap in HSE06 either.", "r²SCAN+rVV10 can give a metal moments that are too large, or that the real one lacks, and can choose the wrong order."], "caution": "The crystal's structure or ground state is in some doubt; see the notes after the results.", "structure": {"cell": {"a": 6.797, "b": 11.457, "c": 8.483, "beta": 105.9}, "sites": [["Rb", "4g", 0, 0.1638, 0], ["Mn", "4h", 0, 0.3314, 0.5], ["U", "2c", 0, 0, 0.5], ["Se", "4i", 0.2898, 0, 0.3194], ["Se", "8j", 0.2269, 0.1729, 0.6876]], "relaxed_in": "r²SCAN+rVV10", "starting_structure": "a calculated one from the Alexandria database"}, "values": {"band_gap_eV": 0.0, "gap_of_one_spin_eV": 3.01}, "ground_state": {"method": "r²SCAN+rVV10", "program": "dft", "energy_above_hull_meV_per_atom": 42, "band_gap_eV": 0.0, "band_gap_with_spin_orbit_eV": 0.0, "magnetic_order": "ferromagnetic", "kind_of_order_is_decided_in_this_method": false}, "notes_on_the_results": {"notes": ["The bands touch, cross or nearly do, so any gap is under 0.05 eV.", "The band edges aren't followed once the gap has closed, so how far the bands overlap or have crossed is unknown.", "It is a half-metal in HSE06: the minority spin has a gap of 3.01 eV, with the Fermi level about 0.9 eV above the gap's lower edge.", "In r²SCAN+rVV10 it is a half-metal too.", "The remaining notes are on the crystal's structure and ground state.", "The magnetic order is undecided, since the lowest states are too close to rank with confidence.", "Spin–orbit coupling takes the ground state's density of states at the Fermi level from 0.21 to 0.32 per eV per atom."]}, "run_times": {"this_property": ["HSE06 single point with band energies (11 atoms, 48 k-points, bands at 8 k-points, spin-polarised): 12 min on 16 vCPUs (Intel Xeon).", "HSE06 single point with band energies (11 atoms, 48 k-points, bands at 8 k-points, spin-polarised): 6.2 min on 32 vCPUs (Intel Xeon).", "PBEsol+U single point, 3 runs (11 atoms, 12 k-points, spin-polarised): 17 to 46 s each on 4 vCPUs (Intel Xeon), summing to 85 s.", "PBEsol+U search for the lowest filling of the orbitals (11 atoms, 12 k-points, spin-polarised, light settings): 2.4 min on 4 vCPUs (Intel Xeon).", "Together these used 6.7 vCPU-hours."]}}